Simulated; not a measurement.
{"material": "monolayer WSe₂ on Sc(0001)", "family": "contacts to monolayer semiconductors", "design": {"channel": "WSe2", "contact": "Sc", "face": null}, "system": "monolayer WSe₂ on Sc(0001)", "channel": "WSe₂", "contact": "Sc", "contact_structure": "hcp", "contact_face": "(0001)", "method": "One unstrained sheet on a slab of the contact, relaxed in r²SCAN+rVV10 by our DFT code, with 0.1 eV of Gaussian smearing, from a structure that the learned potential PET-MAD had chosen and relaxed. The free sheet's HSE06 band edges, with spin–orbit shifts from r²SCAN in VASP, are placed by the electrostatic potential at the sheet's innermost atoms. The values are the cells' weighted mean.", "check_against_measurements": {"summary": "Against published spectra of 18 monolayers on clean conductors (such as those of Bruix et al.), hole barriers were 0.20 eV off (root mean square, and 0.64 at worst), and the change from one channel to another 0.13 eV off, while three monolayer transistors' electron barriers (Xing et al. and Liu et al.) were 0.16 to 0.63 eV under the calculated ones. The change from one contact to another is much less sure: in those spectra it was 0.23 eV off, no better than predicting no change (0.20), and in devices, mostly of thicker flakes that were calculated as one sheet, it was 0.34 eV off against 0.42, a gain that rests on one laboratory's series, with only 5 of 14 large calculated changes measured at half their size or more. One more measured contact gave no result, as its relaxation didn't settle. A later comparison, with one spectrum each of MoSSe, WSSe, PtTe₂, phosphorene, arsenene and PbI₂ (such as that of Sakano et al.), was worse: their hole barriers were 0.38 eV off (0.73 for phosphorene), and a change of channel 0.41 eV, against 0.73 for predicting none. Beyond those, only the dichalcogenides of Mo and W, PtSe₂, InSe and GaSe were compared. The other properties, the metallic compounds and most of the other contacts weren't.", "properties": {"electron barrier": {"bar": "missed, with an error of 0.23 eV in a change of contact in spectra, against 0.20 for predicting no change, though it met the bar in devices and, over all the spectra, for a change of channel", "least_change_taken_as_resolved": "0.45 eV"}, "hole barrier": {"bar": "missed, with an error of 0.23 eV in a change of contact in spectra, against 0.20 for predicting no change, though it met the bar in devices and, over all the spectra, for a change of channel", "least_change_taken_as_resolved": "0.45 eV"}}, "failed": {"a barrier's change between two contacts, against spectra": "an error in a change of 0.23 eV, against a bar of 0.40 and 0.20 for predicting no change, though it beat that against devices"}}, "limits": "This is an ideal, clean and static contact to an undoped sheet, unlike a metal that is evaporated straight onto one. The free sheet's edges are moved rigidly, which leaves out the contact's screening of the gap and the mixing of their states. Barriers read from transistors can be far lower. Only Fe, Co and Ni have spin, and no charge density wave is looked for. The sheet can shift one thin slab's work function by up to about 0.3 eV.", "caution": "Some of these results are doubtful; see the notes after them.", "definitions": "The electron barrier is the sheet's conduction edge less the Fermi level, and the hole barrier the Fermi level less its valence edge. The spacing is between the two facing planes of atoms. The work of separation parts the two without letting either relax.", "free_sheet": {"lattice_A": [3.299, 3.299], "ionisation_energy_eV": 5.229, "electron_affinity_eV": 3.48}, "values": {"electron_barrier_eV": 0.54, "hole_barrier_eV": 1.21, "work_function_of_slab_underside_eV": 3.693, "vacuum_level_change_on_adding_sheet_eV": 0.316, "rigid_work_of_separation_J_per_m2": 2.003, "spacing_between_outer_planes_A": 1.998}, "cells": [{"contact_thickness": "4 planes", "contact_strains": [-0.0062, -0.0062], "area_A2": 9.42, "weight": 0.5, "values": {"electron_barrier_eV": 0.542, "hole_barrier_eV": 1.207, "work_function_of_slab_underside_eV": 3.659, "vacuum_level_change_on_adding_sheet_eV": 0.352, "rigid_work_of_separation_J_per_m2": 1.999, "spacing_between_outer_planes_A": 1.998}, "largest_force_eV_per_A": 0.005, "structure_from_learned_potential": {"cell_A": [[3.299, 0.0, 0.0], [-1.649, 2.857, 0.0], [0.0, 0.0, 27.149]], "symbols": ["W", "Se", "Se", "Sc", "Sc", "Sc", "Sc"], "positions_A": [[1.649, 2.843, 18.48], [1.65, 4.747, 20.149], [1.65, 4.749, 16.753], [0.004, -0.009, 14.741], [0.0, 1.904, 12.159], [0.0, 0.0, 9.541], [0.0, 1.904, 7.0]]}, "structure_after_dft": {"cell_A": [[3.299, 0.0, 0.0], [-1.649, 2.857, 0.0], [0.0, 0.0, 27.149]], "symbols": ["W", "Se", "Se", "Sc", "Sc", "Sc", "Sc"], "positions_A": [[1.651, 2.855, 18.508], [1.651, 4.76, 20.163], [1.651, 4.76, 16.746], [0.002, -0.001, 14.749], [0.0, 1.904, 12.128], [0.0, 0.0, 9.528], [0.0, 1.904, 7.004]]}}, {"contact_thickness": "5 planes", "contact_strains": [-0.0062, -0.0062], "area_A2": 9.42, "weight": 0.5, "values": {"electron_barrier_eV": 0.538, "hole_barrier_eV": 1.212, "work_function_of_slab_underside_eV": 3.728, "vacuum_level_change_on_adding_sheet_eV": 0.281, "rigid_work_of_separation_J_per_m2": 2.008, "spacing_between_outer_planes_A": 1.998}, "largest_force_eV_per_A": 0.009, "structure_from_learned_potential": {"cell_A": [[3.299, 0.0, 0.0], [-1.649, 2.857, 0.0], [0.0, 0.0, 29.797]], "symbols": ["W", "Se", "Se", "Sc", "Sc", "Sc", "Sc", "Sc"], "positions_A": [[1.647, 2.846, 21.128], [1.649, 4.749, 22.797], [1.649, 4.752, 19.401], [0.003, -0.008, 17.389], [0.0, 1.904, 14.809], [0.0, 0.0, 12.17], [0.0, 1.904, 9.54], [0.0, 0.0, 7.0]]}, "structure_after_dft": {"cell_A": [[3.299, 0.0, 0.0], [-1.649, 2.857, 0.0], [0.0, 0.0, 29.797]], "symbols": ["W", "Se", "Se", "Sc", "Sc", "Sc", "Sc", "Sc"], "positions_A": [[1.651, 2.856, 21.145], [1.651, 4.761, 22.8], [1.651, 4.761, 19.383], [0.001, -0.0, 17.386], [0.0, 1.904, 14.768], [0.0, 0.0, 12.177], [0.0, 1.904, 9.568], [0.0, 0.0, 7.02]]}}], "notes_on_the_results": {"notes": ["the sheet is bound by over 2 J/m², so mixed states probably fill its gap, and the barriers only say where the free sheet's edges would lie"]}, "run_times": ["starting structure from the learned potential PET-MAD, 2 runs (7 to 8 atoms): 17 s each on 16 vCPUs (Intel Xeon).", "r²SCAN+rVV10 relaxation in our DFT code, 2 runs (7 to 8 atoms): 22 to 30 s each on 16 vCPUs (AMD EPYC, Intel Xeon).", "r²SCAN+rVV10 single point in our DFT code, 2 runs (7 to 8 atoms): 27 to 32 s each on 16 vCPUs (Intel Xeon).", "r²SCAN+rVV10 single points on the whole and its two parts in our DFT code, 2 runs (7 to 8 atoms): 12 to 19 s each on 16 vCPUs (AMD EPYC)."]}